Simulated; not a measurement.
{"formula": "V2IrB2", "space_group": "Pnnm", "property": "dilute substitutional solute", "of": {"solute": "Cu"}, "method": {"name": "r²SCAN supercell, relaxed in a fixed cell and corrected for its strain", "program": "dft", "known_error": "In pure non-magnetic metals, plain r²SCAN missed 22 measured heats of solution by 0.13 eV on average and up to 0.5, 32 changes of volume by 0.6 Å³ and up to 3.8, with transition metals' the worst, and 18 bindings with a vacancy by 0.07 eV and up to 0.2, and all three heats at saturation were 0.3 to 0.7 eV too high; no compound was checked."}, "notes": ["One atom of Cu took the place of one of Ir or V or B in a supercell of 80 atoms that repeats every 9.4 Å, and the atoms were relaxed in the fixed cell. Each of five unlike sites was calculated.", "An element's sites are numbered in the order in which the structure lists them.", "The values leave out spin–orbit coupling."], "caution": "Some of these results are doubtful; see the notes after them.", "structure": {"cell": {"a": 7.134, "b": 9.226, "c": 3.074}, "sites": [["V", "4g", 0.0737, 0.1397, 0], ["V", "4g", 0.3153, 0.8677, 0], ["Ir", "4g", 0.1274, 0.6043, 0], ["B", "4g", 0.3755, 0.2678, 0], ["B", "4g", 0.3854, 0.4604, 0]], "relaxed_in": "r²SCAN", "starting_structure": "a calculated one from the Materials Project"}, "values": {"replaces": "Ir", "heat_of_solution_from_its_element_eV": 0.62, "chemical_potential_of_the_replaced_atom_for_that_heat_from_its_element_eV": -0.35, "heat_of_solution_at_saturation_eV": 0.62, "change_of_volume_Å3_per_solute_atom": -2.7}, "ground_state": {"method": "r²SCAN", "program": "dft", "energy_above_hull_meV_per_atom": 50, "magnetic_order": "none"}, "notes_on_the_results": {"notes": ["Its heat of solution on Ir is 0.62 eV, counted from fcc Cu (space group Fm-3m). By these energies the host lies above a mixture of other phases, and so can't grow in equilibrium. The conditions that those would set stand in for its growth, with a chemical potential, counted from the element at 0 K, of −0.35 eV for Ir. The heat would be 1.13 eV on V2, 1.44 eV on V1, 2.08 eV on B1 and 2.34 eV on B2. None of the compounds of Cu that were calculated would form first in that growth, so the heat at saturation is the same. The higher the heat at saturation, the less dissolves. The host lies 50 meV per atom above its competing phases of other formulas, and is taken as level with them for the chemical potentials, which is a convention: setting them by the host and some of those phases could move a heat by many times that much.", "With the Cu on Ir, relaxing moves the nearest atoms: 3 B by 0.01 Å inwards on average. The Cu ends 0.02 Å off the site, and as nearest neighbours has 3 B at 2.14 to 2.24 Å. By the cell's stress and the host's bulk modulus, each atom of Cu would shrink the crystal by 2.7 Å³, or 27% of a mean atom's volume. The solute is set against the supercell relaxed without it, which lies 0.06 eV under the undistorted crystal. The Cu has next to no moment.", "On V2 the Cu would change the volume by −0.1 Å³, and has 5 B at 2.18 to 2.78 Å, 1 V at 2.72 Å and 5 Ir at 2.72 to 2.76 Å. On V1 it would change the volume by +0.1 Å³, and has 7 B at 2.20 to 2.68 Å, 1 V at 2.71 Å and 2 Ir at 2.72 Å. On B1 it would change the volume by +7.9 Å³, and has 1 B at 1.97 Å and 2 Ir at 2.36 Å. On B2 it would change the volume by +7.8 Å³, and has 2 B at 1.98 to 2.01 Å and 4 V at 2.33 to 2.37 Å.", "No site between the atoms was calculated. Each cell was relaxed again after the Cu had been pushed 0.3 Å off its place, so that no symmetry could hold it. That lowered the cell's energy by 0.04 eV for the lone Cu on Ir, and the results above are for that form. A lower form may still have been missed. Zero-point motion and the entropy of vibrations are left out."]}, "run_times": {"this_property": ["Choice of a supercell: 3 s on 16 vCPUs (AMD EPYC).", "r²SCAN single point, 24 runs: from 18 s (20 atoms, 768 k-points) to 9.5 min (80 atoms, 192 k-points) on 16 vCPUs (Intel Xeon), summing to 95 min.", "r²SCAN relaxation in a fixed cell, 17 runs (80 atoms, 3×3×3 k-mesh): from 73 s (6 steps) to 3.4 min (8 steps) on 16 vCPUs (Intel Xeon), summing to 37 min.", "Together these used 35 vCPU-hours.", "Its runs, timed or not, include those on the perfect crystal, but not any shared ones behind its elements' energies and its competing phases."]}}